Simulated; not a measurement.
{"formula": "IrF3", "space_group": "R-3c", "property": "relaxed structure and formation energy", "method": {"name": "r²SCAN", "program": "our DFT code", "known_error": "On oxides and halides in our tests, it missed measured formation enthalpies by 0.07 eV per atom and volumes by 1% on average. Its competing phases and elements may have used one too. Put on one zero, their energies agreed within 0.13 meV per atom in nine of ten, but about one magnetic run in fifty ended in another state."}, "notes": ["A learned potential took the relaxation's first steps, and DFT finished it. No distortion of lower symmetry was looked for, except any that an order of spins or orbitals brings, so the crystal may be unstable against one.", "The values with spin–orbit coupling rest on a further run, with no atom moved. All the others leave it out. In our tests on six compounds, our DFT code and VASP differed by 0.01 eV per atom on average in the coupling's effect on the formation energy.", "The hull is built from a list of measured and predicted phases of these elements, in the same method. Most of those were relaxed by a learned potential and then loosely by DFT, which in a few left the potential's cell as it was.", "In our tests the cohesive energies of 22 transition metals missed by 0.4 eV per atom on average, and a compound carries its elements' errors in proportion.", "The formation energy is relative to fcc Ir and F₂ molecules.", "In our tests on compounds of Rh, Ir, Pd, Pt or Au with oxygen or a halogen, the gap in r²SCAN was typically 30 to 50% narrower than HSE06's, which may itself be too wide."], "structure": {"cell": {"a": 4.94, "c": 13.723}, "sites": [["Ir", "6b", 0, 0, 0], ["F", "18e", 0.3301, 0, 0.25]], "relaxed_in": "r²SCAN", "before_relaxation": {"source": "a measured one from the Crystallography Open Database", "space_group": "R-3c", "cell": {"a": 4.93, "c": 13.83}, "sites": [["Ir", "6b", 0, 0, 0], ["F", "18e", 0.333, 0, 0.25]]}}, "values": {"formation_energy_eV_per_atom": -1.534, "energy_above_hull_meV_per_atom": 0, "cohesive_energy_eV_per_atom": 3.97, "band_gap_eV": 1.66, "gap_is_direct": false, "least_direct_gap_eV": 1.8, "density_g_per_cm3": 8.56, "volume_Å3_per_atom": 12.09, "magnetic_order": "none", "formation_energy_with_spin_orbit_eV_per_atom": -1.56, "band_gap_with_spin_orbit_eV": 1.58, "least_direct_gap_with_spin_orbit_eV": 1.69, "dimensions_of_bonding": 3, "is_polar": false, "nearest_neighbours_Å": {"Ir–F": 2.01}, "neighbours": {"Ir": "6 F at 2.01 Å [IrF₆ octahedron]", "F": "2 Ir at 2.01 Å (131° apart)"}, "shortest_distances_of_other_pairs_Å": {"Ir–Ir": 3.66}, "lowest_mixture_of_other_formulas": [{"formula": "IrF4", "space_group": "Fdd2", "share_of_atoms": 0.938, "formation_energy_eV_per_atom": -1.581, "structure_is_from": "the Materials Project"}, {"formula": "Ir", "share_of_atoms": 0.062}], "energy_above_that_mixture_meV_per_atom": -52}, "measured": ["Measured at an unlisted temperature: a = 4.930 Å and c = 13.830 Å (Hepworth et al., Acta Crystallographica 10, 63, 1957; COD 2310601). The relaxed volume is 0.4% smaller. In the measured cell, the relaxed fractional coordinates put every atom within 0.02 Å of its measured place.", "Measured: formation enthalpy -1013 kJ/mol for Ir2F6, or -1.312 eV/atom (0 K).", "Measured: formation enthalpy -1013 kJ/mol for Ir2F6 (0 K).", "Measured: volume 12.13 Å³/atom (diffraction)."], "notes_on_the_results": {"notes": ["Through its 6 F, Ir shares corners with 6 Ir (Ir–F–Ir 131°).", "Learned potentials relaxed some other structures of this formula and put them higher, and DFT didn't calculate them. The nearest are in space groups Cmc2_1, C2/c and Cmme, and are estimated to lie about 90, 95 and 210 meV per atom higher.", "The relaxed crystal is itself among the listed phases, one from the Materials Project, and the Materials Project or the COD lists a sample in its space group.", "No moments survive from a start with parallel spins.", "The band gap is indirect, from Γ to the zone-boundary point k = (0, 0.5, 1). The least direct gap lies at Γ. Here k is in the reciprocal axes of the conventional cell."]}, "run_times": {"relaxation_and_ground_state": ["Our DFT code, r²SCAN single point, 3 runs (8 atoms): from 4 s (4×4×4 k-mesh) to 7 s (432 k-points) on 4 vCPUs (AMD EPYC), summing to 18 s.", "Our DFT code, r²SCAN relaxation (8 atoms, 100 k-points, 6 steps): 8 s on 4 vCPUs (AMD EPYC).", "Our DFT code, r²SCAN single point with band energies, 2 runs (8 atoms, 100 k-points): 6 s (bands at 20 k-points) and 8 s (bands at 90 k-points) on 4 vCPUs (AMD EPYC).", "Our DFT code, r²SCAN+SOC single point with band energies (8 atoms, 4×4×4 k-mesh, bands at 10 k-points): 7 s on 4 vCPUs (AMD EPYC).", "Together these used 3.1 vCPU-minutes."]}}